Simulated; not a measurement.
{"formula": "CaSiO3", "space_group": "C2/c", "property": "surface energy and band edges", "of": {"face": "(0 1 0)", "terminations": ["4 O, with 3 Ca (out of 4 Ca) at 0.14 Å and 2 Si at 0.62 Å beneath it as cut", "4 O, with Ca (out of 4 Ca) at 0.11 Å and 2 Si at 0.62 Å beneath it as cut"]}, "method": {"name": "r²SCAN on a slab", "program": "dft"}, "notes": ["The cut isn't flat, but goes round some atoms.", "The cut breaks 15.0 Ca–O (2.27 to 2.67 Å) bonds per nm², for the two new faces together.", "The slab's two sides differ, so its energy and stress are their means, and any pair of numbers is in the order of the terminations.", "The slab is bare and stoichiometric. A learned potential (PET-OMat) chose its cut.", "The remaining notes are on the crystal's structure and ground state.", "A real form can lie above another if it is made at high pressure or temperature. DFT can also misrank two forms, as r²SCAN puts rutile above anatase, and hcp Co above bcc.", "The gap in r²SCAN is typically 20 to 30% too narrow, by our tests."], "caution": "Some of these results are doubtful; see the notes after them.", "structure": {"cell": {"a": 6.826, "b": 11.846, "c": 19.59, "beta": 90.65}, "sites": [["Ca", "4a", 0, 0, 0], ["Ca", "4e", 0, 0.0045, 0.25], ["Ca", "4e", 0, 0.3288, 0.25], ["Ca", "4e", 0, 0.6578, 0.25], ["Ca", "8f", 0.0111, 0.3355, 0.5004], ["Si", "8f", 0.0933, 0.1703, 0.6279], ["Si", "8f", 0.2016, 0.2027, 0.1222], ["Si", "8f", 0.2066, 0.4615, 0.1249], ["O", "8f", 0.0517, 0.0574, 0.8739], ["O", "8f", 0.0561, 0.2815, 0.8748], ["O", "8f", 0.1096, 0.3327, 0.1237], ["O", "8f", 0.1452, 0.1491, 0.1936], ["O", "8f", 0.1523, 0.1546, 0.0479], ["O", "8f", 0.1547, 0.4876, 0.6974], ["O", "8f", 0.1581, 0.4849, 0.5524], ["O", "8f", 0.1911, 0.1721, 0.7022], ["O", "8f", 0.2009, 0.1703, 0.5565]], "relaxed_in": "r²SCAN", "starting_structure": "a measured one from the Crystallography Open Database", "slab": {"atoms": 180, "thickness_A": 17.8, "surface_cell": {"a": 6.83, "b": 19.59, "gamma": 89.3}}}, "values": {"mean_surface_energy_J_per_m2": null, "ionisation_energy_eV": null, "electron_affinity_eV": null}, "ground_state": {"method": "r²SCAN", "program": "dft", "energy_above_hull_meV_per_atom": 17, "magnetic_order": "none"}, "notes_on_the_results": {"notes": ["As cut, the slab has an electric field inside, from a polar cut or from charge that passes between its sides, and it wasn't relaxed. Another termination of this face needn't have one. Such a field tilts a slab's levels, and makes its energy depend on its thickness. So its figures are unreliable, and none is given as a value.", "The remaining notes are on the crystal's structure and ground state.", "The crystal lies 17 meV per atom above another structure of this formula, a measured one (COD 9005777) in space group P-1."], "on_the_method": {"known_error": "None applies, since it gives no value."}}, "run_times": {"this_property": ["The learned potential PET-OMat, first guess at the structure, which DFT may not use (60 atoms): 15 s on 4 vCPUs (AMD EPYC).", "The learned potential PET-OMat, screening and relaxations of candidate slabs, 4 runs: from 5.8 min (at most 128 atoms, 1 face) to 29 min (at most 200 atoms, 8 faces) on 16 vCPUs, summing to 57 min.", "r²SCAN relaxation in a fixed cell, 7 runs (cell with vacuum): from 36 s (120 atoms, 3 k-points, 5 steps) to 3.0 min (240 atoms, 3 k-points, 7 steps) on 16 vCPUs (AMD EPYC), summing to 14 min.", "r²SCAN single point, 16 runs: from 6 s (60 atoms, 15 k-points) to 6.9 min (180 atoms, 24 k-points, cell with vacuum) on 16 vCPUs (AMD EPYC), summing to 23 min.", "r²SCAN single point with band energies, 5 runs: from 5 s (60 atoms, 9 k-points, bands at 1 k-point) to 5.6 min (240 atoms, 3 k-points, bands at 11 k-points, cell with vacuum) on 16 vCPUs (AMD EPYC), summing to 16 min.", "HSE06 single point (60 atoms, 9 k-points): 20 s on 32 vCPUs (AMD EPYC).", "HSE06 single point, 2 runs (2 k-points, cell with vacuum): 3.0 min (120 atoms) and 5.7 min (180 atoms) on 16 vCPUs (AMD EPYC).", "Together these used 32 vCPU-hours.", "These runs were for 5 cuts of its faces together."]}}